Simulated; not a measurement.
{"formula": "Hf4InC2Te", "space_group": "P-6m2", "property": "optical response and colour of a metal", "method": {"name": "r²SCAN", "program": "dft", "known_error": "In our tests on 21 metals, its reflectance near 633 nm missed the measured one by 4 percentage points in the median, but by 19 to 28 in copper, TiN and AuAl₂, and in an earlier test by 38 in VN."}, "notes": ["The spectrum is that of independent particles, without local fields or spin–orbit coupling. The free electrons' damping isn't calculated, but taken as 0.1 eV. The transitions between bands are smeared by 0.1 eV, and their lifetimes, which would smooth peaks and dips, are left out.", "A reflectance is a flat surface's at normal incidence, and the colour is that of its mirror reflection in daylight. They and ε are means over polarisations. The film is free-standing and has that mean ε, and the sunlight is AM1.5G. The sphere is far smaller than the wavelength, and a value for a range is a mean over photon energy. The dip is the lowest clear local minimum from 390 to 750 nm, and its place is only rough.", "The lowest plasmon is taken as the first energy at which ε₁ rises through zero with an ε₂ under 2, or under 5 if that zero is sharp. The strongest peak of energy loss can lie far higher. Over 8 eV ε₁ often grazes zero, so the plasmon can be many eV wide, and another zero could have counted. Its energy hasn't been tested against measurement."], "structure": {"cell": {"a": 3.414, "c": 13.936}, "sites": [["Hf", "2g", 0, 0, 0.3458], ["Hf", "2h", "1/3", "2/3", 0.1752], ["In", "1a", 0, 0, 0], ["C", "2i", "2/3", "1/3", 0.2599], ["Te", "1d", "1/3", "2/3", 0.5]], "relaxed_in": "r²SCAN", "starting_structure": "a calculated one from the Open Quantum Materials Database"}, "values": {"unscreened_plasma_energy_of_free_electrons_eV": 3.19, "least_unscreened_plasma_energy_over_polarisations_eV": 1.67, "polarisation_of_plasmon_and_onset": "across c", "lowest_plasmon_eV": 18.73, "interband_onset_eV": null, "reflectance_percent": {"450 nm": 41, "550 nm": 45, "633 nm": 50, "650 nm": 51}, "permittivity_at_633_nm": {"ε1": 0.57, "ε2": 14}, "dip_in_reflectance": {"wavelength_nm": 410, "reflectance_percent": 36}, "interband_ε2": {"0.5 eV": 43, "0.75 eV": 44, "1 eV": 34, "1.25 eV": 29, "1.5 eV": 19, "2 eV": 14, "3 eV": 9.8, "5 eV": 10}, "colour_CIELAB": {"L*": 73, "a*": 0, "b*": 5, "C*": 5}, "sunlight_absorbed_by_an_opaque_piece_percent": 47, "daylight_through_a_10_nm_film_percent": 33, "width_of_hyperbolic_range_eV": 0.0, "absorption_of_a_small_sphere_in_water_um2_per_um3": {"400 to 700 nm": 18, "700 to 1350 nm": 5.7}, "mean_interband_ε2_from_800_to_2500_nm": 33}, "ground_state": {"method": "r²SCAN", "program": "dft", "energy_above_hull_meV_per_atom": 50, "magnetic_order": "none"}, "notes_on_the_results": {"notes": ["The free electrons' plasma energy is 3.19 eV (3.7 across c and 1.7 along c). The plasmon is given for light polarised across c, where the crystal conducts best. That polarisation's ε₁ first rises through zero at 0.63 eV, but with an ε₂ of 47 that is too damped to count as a plasmon. The lowest zero that is sharp, or has little loss, is the plasmon at 18.73 eV.", "Up to 8 eV, the mean ε₂ of the transitions between bands has a local peak of 13 at 4.3 eV. For light polarised across c, the ε₂ of the transitions between bands is already over 1 at 0.3 eV, the lowest energy that is looked at, so no onset is given. A clear window, in which it stays under 1 just above the plasmon, is looked for only where the plasmon lies under 5 eV.", "At 633 nm, by axis, ε is −2.9 + 15i across c and 7.6 + 14i along c. Depending on the polarisation, it reflects 53% across c and 43% along c, a contrast of 10 points.", "The absorption of a small sphere of it in water has no strong, clear peak between 0.5 and 5 eV, but rises to 45 μm² per μm³ by 5 eV. The sphere's plasmon needs ε₁ near −3.5 and a small ε₂.", "From 0.78 eV to 2.72 eV, ε₁ is negative for one polarisation and positive for another, and that is the widest of several such stretches. But to count as hyperbolic it has to be larger in size than ε₂ in both, and no such range is 0.05 eV wide. Within that stretch it comes nearest at 1.43 eV, where ε is −8.0 + 23i across c and 6.2 + 17i along c."]}, "run_times": {"this_property": ["r²SCAN single point with independent-particle optics (8 atoms, 676 k-points, 133 bands, k·p interpolation between the k-points): 1.9 min on 4 vCPUs (AMD EPYC)."]}}